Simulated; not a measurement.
{"formula": "Mg2Rh3Al5", "space_group": "C2/c", "property": "plasma frequency and Fermi velocity", "method": {"name": "r²SCAN", "program": "The DFT code and BoltzTraP2 26.3.1", "known_error": "In our tests on 28 metals, its plasma frequencies missed the measured ones by 13% in the median and were mostly too high, most of all in the magnets Fe and FeSn, at 1.7 and 2.6 times the measured."}, "notes": ["BoltzTraP2 interpolated the bands from 4106 irreducible k-points. The sums over the Fermi surface are at 300 K, without spin–orbit coupling. The plasma frequency is Drude's, unscreened. All electrons are taken to have one mean free path λ, which isn't calculated. Correlations that make electrons heavier are left out."], "structure": {"cell": {"a": 9.458, "b": 12.195, "c": 5.396, "beta": 97.97}, "sites": [["Mg", "8f", 0.1204, 0.2286, 0.1062], ["Rh", "4e", 0, 0.4794, 0.25], ["Rh", "8f", 0.148, 0.1429, 0.5978], ["Al", "4e", 0, 0.0155, 0.25], ["Al", "8f", 0.1184, 0.3475, 0.5923], ["Al", "8f", 0.2281, 0.4606, 0.0348]], "relaxed_in": "r²SCAN", "starting_structure": "a calculated one from the Alexandria database"}, "values": {"plasma_frequency_eV": 3.13, "rms_fermi_velocity_1e5_m_per_s": 4.09, "resistivity_times_mean_free_path_1e-16_ohm_m2": 23.5, "lowest_plasma_frequency_eV": 2.6, "highest_plasma_frequency_eV": 3.69, "resistivity_times_mean_free_path_along_best_axis_1e-16_ohm_m2": 18.7, "resistivity_times_mean_free_path_along_worst_axis_1e-16_ohm_m2": 30.5}, "ground_state": {"method": "r²SCAN", "program": "dft", "energy_above_hull_meV_per_atom": 97, "magnetic_order": "none"}, "notes_on_the_results": {"notes": ["The plasma frequency is 3.69 eV at 7° from the normal to the bc plane, 3.00 along b and 2.60 at 7° from c, with a root mean square of 3.13. On their own k-mesh, these sums have 0.35 states per eV and atom at the Fermi level.", "The resistivity times λ is 18.7 × 10⁻¹⁶ Ω m² at 3° from the normal to the bc plane, 24.0 along b and 30.5 at 3° from c, with a harmonic mean of 23.5."]}, "run_times": {"this_property": ["r²SCAN single point with band energies, 13 runs (20 atoms, 175 k-points): from 21 s (bands at 320 k-points) to 68 s (bands at 1,026 k-points) on 16 vCPUs, summing to 8.7 min.", "BoltzTraP2, band interpolation and Boltzmann transport, 4 runs (20 atoms, 7 bands): from 3 s (78 irreducible k-points) to 11 s (1,568 irreducible k-points) on 4 vCPUs (Intel Xeon), summing to 22 s.", "BoltzTraP2, band interpolation and Boltzmann transport (20 atoms, 7 bands, 4,106 irreducible k-points): 51 s on 32 vCPUs (AMD EPYC).", "Together these used 2.8 vCPU-hours."]}}